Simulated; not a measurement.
{"formula": "Ca6Te5", "space_group": "C2/m", "property": "band gap under pressure", "method": {"name": "r²SCAN+rVV10, from cells of slightly less and more volume with the shape and atoms relaxed, at 0 K", "program": "dft", "known_error": "In our tests of r²SCAN on nine mostly stiff crystals without moments, the gap's dE/d ln V was on average 1.0 eV from the measured one and its dE/dP 7 meV per GPa, though a soft crystal's error per GPa can be many times that."}, "notes": ["The slopes leave out spin–orbit coupling, which can change them."], "caution": "Some of these results are doubtful; see the notes after them.", "values": {"gap_slope_with_pressure_meV_per_GPa": -1.1, "gap_slope_with_log_volume_eV": 0.04, "least_direct_gap_slope_with_log_volume_eV": 0.07, "hydrostatic_bulk_modulus_GPa": 35.7}, "structure": {"cell": {"a": 7.691, "b": 13.314, "c": 7.692, "beta": 109.52}, "sites": [["Ca", "4i", 0.2582, 0, 0.7465], ["Ca", "8j", 0.2432, 0.3382, 0.7445], ["Te", "2a", 0, 0, 0], ["Te", "4g", 0, 0.331, 0], ["Te", "4h", 0, 0.1664, 0.5]], "relaxed_in": "r²SCAN+rVV10", "starting_structure": "a calculated one from the Alexandria database"}, "ground_state": {"method": "r²SCAN+rVV10", "program": "dft", "energy_above_hull_meV_per_atom": 68, "band_gap_eV": 0.46, "band_gap_with_spin_orbit_eV": 0.46, "magnetic_order": "none"}, "notes_on_the_results": {"notes": ["With 2% less and more volume (steps of 0.02 in ln V), and the shape and atoms relaxed, the pressure changes by +0.74 and −0.69 GPa, which is a bulk modulus of 35.7 GPa. Each 1% of volume changes a by 0.33%, b by 0.34% and c by 0.33%, and the angles too.", "The r²SCAN+rVV10 gap changes by −1 meV when squeezed and by +1 meV when stretched, so dE/d ln V is 0.04 eV and dE/dP is −1.1 meV per GPa.", "The least direct gap changes by −1 meV when squeezed and by +1 meV when stretched, so its dE/d ln V is 0.07 eV and its dE/dP is −1.8 meV per GPa.", "A slope of under 1 eV in the volume is within the method's error, so even its sign is unsure.", "The remaining notes are on the crystal's structure and ground state.", "In r²SCAN+rVV10, a gap as narrow as this crystal's is often half the real one, or less."]}, "run_times": {"this_property": ["r²SCAN+rVV10 relaxation in a fixed cell, 7 runs (11 atoms, 96 k-points): from 12 s (1 step) to 38 s (4 steps) on 16 vCPUs (AMD EPYC), summing to 2.3 min.", "r²SCAN+rVV10 single point with band energies, 3 runs (11 atoms, 4×4×4 k-mesh, bands at 45 k-points): 7 to 11 s each on 16 vCPUs (AMD EPYC), summing to 29 s.", "Together these used 45 vCPU-minutes."]}}